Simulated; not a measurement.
{"formula": "Ti6SnBi2", "space_group": "P-62m", "property": "orbital make-up of the electronic states", "method": {"name": "r²SCAN, with Löwdin's projections of the states", "program": "our DFT code", "known_error": "In our tests on 61 crystals, our DFT code and VASP agreed within 0.05 eV on a centre and 1 point on a share nine times in ten, but another choice of orbitals often changes a share by 10 to 60% of itself, and typically moves a centre by 0.1 eV, or by 0.3 for an early metal's d and 0.7 for a metal's p."}, "notes": ["Our DFT code projects the states on free atoms' orbitals, made orthogonal by Löwdin's method, and our own script averages over energy, so counts and shares are approximate.", "A shell's centre is the mean energy of the middle 80% of its filled states, over all its element's atoms, and its marks are the means around their 10% and 90% points. Its count includes its share of the bonds, so a formally empty shell has one too.", "Energies are from the Fermi level, and states are counted down to −17 eV. A shell may have gaps between its marks, so its centre is a mean and needn't be a level. Weight in a distant band can pull a mark far out, and the centre too.", "Densities of states are of both spins, and are converged to about 5%, except beside narrow peaks and in dips. Those at the Fermi level are averaged over about 0.1 eV, so beside a steep edge they take in its tail.", "The rest of the states lies in shells that aren't named, such as most elements' outer s, or in no orbital, as between the atoms. Most metals' empty p shells aren't projected on, so their neighbours' counts and shares take in part of that weight.", "These states are calculated without spin–orbit coupling, which would split Bi 6p and Sn 5p."], "structure": {"cell": {"a": 7.278, "c": 3.89}, "sites": [["Ti", "3f", 0.397, 0, 0], ["Ti", "3g", 0.7521, 0, 0.5], ["Sn", "1a", 0, 0, 0], ["Bi", "2d", "1/3", "2/3", 0.5]], "relaxed_in": "r²SCAN", "starting_structure": "a calculated one from the Alexandria database"}, "values": {"filled_shells": {"Ti 3d": {"electrons_per_atom": 3.0, "centre_eV": -1.53, "lower_mark_eV": -4.1, "upper_mark_eV": -0.5}, "Sn 5s": {"electrons_per_atom": 1.3, "centre_eV": -8.64, "lower_mark_eV": -9.2, "upper_mark_eV": -6.4}, "Sn 5p": {"electrons_per_atom": 3.2, "centre_eV": -3.21, "lower_mark_eV": -5.0, "upper_mark_eV": -2.1}, "Bi 6s": {"electrons_per_atom": 1.6, "centre_eV": -12.14, "lower_mark_eV": -12.7, "upper_mark_eV": -10.4}, "Bi 6p": {"electrons_per_atom": 3.8, "centre_eV": -3.85, "lower_mark_eV": -5.4, "upper_mark_eV": -2.3}}, "states_at_the_fermi_level_per_eV_per_atom": 0.38, "mean_states_per_eV_per_atom_in_ranges_from_the_fermi_level": {"−1.5 to 0 eV": 1.04, "−0.3 to 0 eV": 0.32, "0 to 0.3 eV": 1.6, "0 to 1.5 eV": 1.55}, "shares_at_the_fermi_level_percent": {"Ti 3d": 93, "Bi 6p": 2, "Sn 5p": 1, "the rest": 4}, "states_at_the_fermi_level_per_eV_per_atom_of_its_element": {"Ti 3d": 0.53, "Sn 5s": 0.002, "Sn 5p": 0.028, "Bi 6s": 0.001, "Bi 6p": 0.03}}, "ground_state": {"method": "r²SCAN", "program": "our DFT code", "energy_above_hull_meV_per_atom": 99, "magnetic_order": "none"}, "notes_on_the_results": {"notes": ["Within 1.5 eV of the Fermi level the density of states, per eV and atom and averaged over about 0.1 eV, is highest (2.90) at the upper end of that range. Within 1.5 eV of the Fermi level it is lowest (0.27) at the lower end of that range."]}, "run_times": {"this_property": ["Our DFT code, r²SCAN single point with density of states (9 atoms, 324 k-points, 2,057-point k-mesh for the density of states): 18 s on 16 vCPUs (AMD EPYC)."]}}